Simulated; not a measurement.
{"formula": "CoPd3Cu2", "space_group": "P4/mmm", "property": "surface energy and work function", "of": {"face": "(0 0 1)", "terminations": ["Cu, with Pd at 1.74 Å and Cu at 3.49 Å beneath it as cut", "Pd, with Co at 1.76 Å beneath it as cut"]}, "method": {"name": "r²SCAN on a slab", "program": "dft", "known_error": "In our r²SCAN tests on four faces of Fe and Ni, work functions were 0.25 to 1.0 eV too low, and Fe's mean surface energy matched measurement; other magnets' are untested."}, "notes": ["The slab was started in the crystal's magnetic order, and no other was tried at the face.", "The surface stress is rough: in our test on one face of a metal, it went from 0.8 to 1.9 N/m with the mesh and the thickness.", "The moments are sizes, for each element's outermost atoms, however deep those lie. Each is within a sphere whose radius is about 0.4 of its atom's shortest bond, so a change in that bond at the face changes the value by that alone.", "The cut breaks 53.1 Pd–Cu (2.63 Å) bonds per nm², for the two new faces together.", "The slab's two sides differ, so its energy and stress are their means, and any pair of numbers is in the order of the terminations.", "The slab is bare and stoichiometric. A learned potential (PET-OMat) chose its cut and starting positions, from which r²SCAN relaxed it, with its middle held. A reconstruction may have been missed, and no other thickness was tried.", "The remaining notes are on the crystal's structure and ground state.", "r²SCAN puts the magnetic metals Cr, Fe and Co too low in energy beside many of their compounds, so one that has been made can seem unstable, most of all where that element is among its competing phases.", "r²SCAN can give a metal moments that are too large, or that the real one lacks, and can choose the wrong order."], "caution": "Some of these results are doubtful; see the notes after them.", "structure": {"cell": {"a": 2.745, "c": 10.565}, "sites": [["Co", "1a", 0, 0, 0], ["Pd", "1d", 0.5, 0.5, 0.5], ["Pd", "2h", 0.5, 0.5, 0.1665], ["Cu", "2g", 0, 0, 0.3351]], "relaxed_in": "r²SCAN", "starting_structure": "a calculated one from the Alexandria database", "slab": {"atoms": 12, "thickness_A": 21.1, "surface_cell": {"a": 2.74, "b": 2.74, "gamma": 90.0}}}, "values": {"mean_surface_energy_J_per_m2": 1.62, "work_function_eV": [4.48, 4.71], "mean_tensile_surface_stress_averaged_over_directions_N_per_m": 1.8, "outer_atoms_move_out_from_slab_middle_A": [{"Cu": -0.05}, {"Pd": -0.02}], "moment_within_spheres_of_topmost_atoms_μB": [{"Co": 2.26}, {"Co": 2.26}], "their_moment_within_spheres_in_the_crystal_μB": [{"Co": 2.26}, {"Co": 2.26}]}, "ground_state": {"method": "r²SCAN", "program": "dft", "energy_above_hull_meV_per_atom": 34, "magnetic_order": "antiferromagnetic", "kind_of_order_is_decided_in_this_method": false}, "notes_on_the_results": {"notes": ["Those differ slightly, which adds to the error of any difference between the runs, and can by itself fail a check.", "Another cut of this face gives 1.83 J/m², as the mean of its two sides.", "The remaining notes are on the crystal's structure and ground state.", "The magnetic order is undecided, since the lowest states are too close to rank with confidence."]}, "run_times": {"this_property": ["The learned potential PET-OMat, first guess at the structure, which DFT may not use (12 atoms): 8 s on 4 vCPUs (Intel Xeon).", "The learned potential PET-OMat, screening and relaxations of candidate slabs, 3 runs (at most 96 atoms): from 30 s (1 face) to 2.9 min (12 faces) on 16 vCPUs, summing to 4.3 min.", "r²SCAN relaxation in a fixed cell, 5 runs (spin-polarised, cell with vacuum): from 23 s (12 atoms, 196 k-points, 4 steps) to 14 min (48 atoms, 28 k-points, 5 steps) on 16 vCPUs, summing to 29 min.", "r²SCAN single point, 8 runs (spin-polarised): from 28 s (12 atoms, 400 k-points, cell with vacuum) to 16 min (48 atoms, 60 k-points, cell with vacuum) on 16 vCPUs, summing to 42 min.", "r²SCAN relaxation in a fixed cell (48 atoms, 28 k-points, spin-polarised, cell with vacuum, 4 steps): 43 min on 16 vCPUs (AMD EPYC).", "r²SCAN single point (48 atoms, 60 k-points, spin-polarised, cell with vacuum): 46 min on 16 vCPUs (AMD EPYC).", "Together these used 44 vCPU-hours.", "These runs were for 6 cuts of its faces together."]}}